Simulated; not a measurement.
{"what": "The passage of one Si atom through monolayer h-BN with a six-atom hole (one ring).", "series": ["Non-metal atoms through monolayer h-BN with a six-atom hole (one ring) (the atom changes)", "Si atoms through openings in monolayer h-BN (the opening changes)", "Si atoms through sheets with a six-atom hole (one ring) (the sheet changes)"], "method": "Plane-wave PAW DFT in VASP 6.6.1, with Gaussian smearing of 0.01 eV, and a correction of the energy for the cell's dipole. Structures, and every value that names no other method, are from r²SCAN+rVV10 on Γ alone, at its own lattice constant. Structures, paths and vibrations are on quicker settings (450 eV, coarser grids and softer datasets), and the values under energies are single points at 500 eV. At each minimum and top the next lower total moment was tried too. So was the next higher, if the free guest and the empty sheet have that much, if moments were opposed, or if the gap for turning a spin was under 1.2 eV. Where a low-lying state had two or more unpaired electrons on separate atoms, one start with those opposed was tried as well. The values of HSE06+D3(BJ), rev-vdW-DF2, RPBE+D3(0) are single points at those structures, from r²SCAN+rVV10's lowest spin state and any of another total within 0.4 eV, and not their own minima or saddles. D3 is added by the library dftd3, with no three-body term. The periodic cell is neutral, with one guest, and the sheet free-standing, with no substrate or field. Spin is collinear, with no spin–orbit coupling. Energies are static, with no zero-point or thermal terms, except where they say so.", "search": "The learned potential PET-MAD-S 1.6 proposed the structures: it dropped the atom on up to ten spots of each face (or of one, where they're alike) and put it at 16 random places in the sheet, all within 3.5 Å of the defect's middle, and relaxed 1 way through, of which 1 had its minima relaxed in DFT. The minima and tops given here were then relaxed in r²SCAN+rVV10, with every atom free and the cell fixed, by our own optimiser. A hop's images were roughly relaxed across it, each with a spring to its proposed place, and its saddle was then converged with no spring. A saddle's order was tested only in the guest's own vibrations. The atom was also dropped into the widest channel in r²SCAN+rVV10 itself, and straight over the potential's best landing if that lay within the sheet and no other drop had reached it. The path is the lowest over all those hops, which may be joined through copies by symmetry. Hops that looked far lower than the highest weren't climbed. No path was tried on which the atom stays behind in place of one of the sheet's, or carries one away, so a lower route may exist.", "lab_check": "This kind missed its only measured barrier: r²SCAN+rVV10 gives 4.2 eV for H through flat graphene, four times the 1.0 eV that one lab infers for it (Sun et al., arXiv:1912.09220), perhaps of another process. H's binding to graphene is within 3% of a value inferred from its lifetime on graphite, and Si's bond in graphene's vacancy within 4% of its imaged length. Six of seven observed sites or moments are right. The exception is H on h-BN, which is seen on B in a thin film, and here rests unbonded. Nothing is checked for the chalcogenides, or for a barrier at a defect.", "known_errors": "The search can miss a lower path or minimum. Two random cases that were searched again, harder and from another seed, gave the same within 1 meV, which is too few to say how often. The cell's size is still untested for atoms. The other functionals are at the main one's lattice constant, so part of their spread is strain. In graphene and h-BN, RPBE gains about 0.8 eV for each Å by which the sheet's bonds lengthen in all, which can be most of a low barrier, and rev-vdW-DF2 a third of that. ", "definitions": "A minimum counts if the guest has pulled none of the sheet's atoms from its place and lies within 4.3 Å of the defect's axis, or else only where no other was found. A landing is the lowest such one that an atom dropped from that side relaxed into, which can lie within the sheet, or any lower one on the paths at over 0.5 Å from the middle on that side, if the way from there has the same top. A barrier is the path's top over that landing, so it leaves out the energy to get away again afterwards. The binding energy is the free atom's and the empty sheet's, less that of the deepest minimum that counts, which needn't lie on the path. A height is over the sheet's middle plane, as that lies about the atom. ", "empty_sheet": {"cell": "B33N33", "lattice_constant_A": 2.498, "faces_are_alike": true, "widest_straight_channel_radius_to_the_nuclei_A": 2.83, "buckling_A": 0.04, "cell_moment_muB": 0, "gap_between_the_cells_levels_at_Γ_eV": {"r²SCAN+rVV10": 3.07, "HSE06+D3(BJ)": 3.99}, "about": "It was relaxed from the lowest form that an earlier search, in our DFT code, had found from starts near the plain cut. One whose atoms have hopped to other sites could be lower.", "largest_move_as_the_opening_relaxed_A": 0.34}, "free_atom_moment_muB": {"r²SCAN+rVV10": 2.0, "HSE06+D3(BJ)": 2.0, "rev-vdW-DF2": 2.0, "RPBE+D3(0)": 2.0}, "outcome": "From above the atom relaxes as far as it does from below, so no barrier was found on the way in. What holds it back is the depth of its minimum. In r²SCAN+rVV10 the opening holds the atom 5.8 eV more tightly than the perfect sheet's face does, so getting away costs more than passing.", "energies": {"barrier_from_above_eV": {"r²SCAN+rVV10": 0.0}, "binding_energy_eV": {"r²SCAN+rVV10": 6.54, "HSE06+D3(BJ)": 6.66, "rev-vdW-DF2": 6.65, "RPBE+D3(0)": 6.36}, "deepest_minimum_over_an_adatom_on_the_perfect_sheet_eV": {"r²SCAN+rVV10": -5.8, "HSE06+D3(BJ)": -5.89, "rev-vdW-DF2": -5.88, "RPBE+D3(0)": -5.7}}, "agreement": {"binding_energy": "The 4 functionals span 0.30 eV (5% of r²SCAN+rVV10's value), and agree on the sign."}, "landing_from_above": {"height_A": 0.01, "nearest_neighbours_A": {"N": [1.71]}, "moment_in_the_guest's_paw_sphere_muB": 0.0, "guest_bader_charge_e": 1.06, "largest_move_of_a_sheet_atom_A": 0.37, "cell_moment_muB": 0, "gap_between_the_cells_levels_at_Γ_eV": {"r²SCAN+rVV10": 1.26, "HSE06+D3(BJ)": 2.27}}, "held_in_the_widest_channel": {"about": "In r²SCAN+rVV10 on the quicker settings, with the atom held at the height at which that is narrowest, and all else roughly relaxed on a spring. It needn't be a minimum or a saddle.", "over_the_free_atom_eV": -3.43}, "structures": {"about": "Cartesian positions in Å, from r²SCAN+rVV10, of the guest and then of 24 of the sheet's atoms about its way.", "cell": [[14.99, 0.0, 0.0], [-7.495, 12.982, 0.0], [0.0, 0.0, 14.0]], "empty": ["B -1.15 3.59 0.01", "N 0.00 2.83 0.00", "B 2.53 -2.79 0.01", "N 3.75 -3.60 0.01", "N 2.45 -1.42 0.00", "B 2.79 1.61 -0.01", "N 3.76 0.70 -0.01", "B 1.15 3.59 -0.01", "N 2.48 2.91 -0.02", "B 3.68 -0.80 0.00", "N 5.00 -1.45 0.00", "B 5.03 1.44 -0.01", "B 3.76 3.64 -0.02", "N -3.76 0.70 0.01", "B -1.27 -5.08 0.00", "B -2.53 -2.79 -0.01", "N -1.28 -3.61 0.00", "B -3.68 -0.80 0.00", "N -2.45 -1.42 0.00", "B -2.79 1.61 0.01", "N -2.48 2.91 0.02", "B 1.27 -5.08 0.01", "B 0.00 -3.22 0.00", "N 1.28 -3.61 0.01"], "landing_from_above": ["Si 1.07 -0.62 0.01", "B -1.17 3.59 -0.01", "N -0.04 2.82 0.00", "B 2.55 -2.91 -0.01", "N 3.78 -3.62 -0.01", "N 2.54 -1.47 -0.01", "B 2.50 1.38 0.01", "N 3.75 0.69 0.00", "B 1.15 3.53 0.00", "N 2.45 2.79 0.01", "B 3.80 -0.75 0.00", "N 5.03 -1.46 -0.01", "B 5.00 1.44 0.01", "B 3.71 3.57 0.01", "N -3.78 0.71 0.01", "B -1.24 -5.00 0.00", "B -2.48 -2.76 0.01", "N -1.19 -3.52 0.01", "B -3.69 -0.78 0.01", "N -2.46 -1.38 0.01", "B -2.81 1.62 0.00", "N -2.51 2.92 -0.01", "B 1.25 -5.05 -0.01", "B 0.06 -2.85 0.00", "N 1.28 -3.59 -0.01"]}, "run_times": ["r²SCAN+rVV10 relaxations of the perfect sheet's unit in VASP, at eight lattice constants (2 atoms): 412 s on 8 vCPUs (AMD EPYC).", "r²SCAN+rVV10 relaxation in VASP, with any trials of other spin states, 6 runs (66 to 67 atoms): 265 to 6,933 s each on 16 vCPUs (AMD EPYC, Intel Xeon).", "a search for resting places and paths, by the learned potential PET-MAD-S 1.6 (67 atoms): 153 s on 8 vCPUs (AMD EPYC).", "r²SCAN+rVV10 relaxation of one image across its path, in VASP (67 atoms): 6,500 s on 16 vCPUs (Intel Xeon).", "single points in VASP, with any trials of other spin states, by r²SCAN+rVV10, rev-vdW-DF2, RPBE+D3(0), 2 runs (66 to 67 atoms): 318 to 989 s each on 16 vCPUs (AMD EPYC, Intel Xeon).", "single points in VASP, with any trials of other spin states, by r²SCAN+rVV10, HSE06+D3(BJ), 2 runs (66 to 67 atoms): 287 to 475 s each on 32 vCPUs (AMD EPYC, Intel Xeon).", "single points in VASP, with any trials of other spin states, by r²SCAN+rVV10, rev-vdW-DF2, RPBE+D3(0) (1 atoms): 586 s on 8 vCPUs (AMD EPYC).", "single points in VASP, with any trials of other spin states, by r²SCAN+rVV10, HSE06+D3(BJ) (1 atoms): 366 s on 8 vCPUs (AMD EPYC).", "single points in VASP, with any trials of other spin states, by r²SCAN+rVV10 (1 atoms): 328 s on 8 vCPUs (AMD EPYC)."]}